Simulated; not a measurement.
{"formula": "TaZnGa", "space_group": "Amm2", "property": "relaxed structure and formation energy", "method": {"name": "r²SCAN", "program": "dft", "known_error": "On alloys and other crystals with few anions or none in our tests, it missed measured formation enthalpies by 0.05 eV per atom and volumes by 1.5% on average. Its competing phases and elements may have used any of our builds. Put on one zero, their energies agreed within 0.13 meV per atom in nine of ten, but about one magnetic run in fifty ended in another state."}, "notes": ["A learned potential took the relaxation's first steps, and DFT finished it. No distortion of lower symmetry was looked for, except any that an order of spins or orbitals brings, so the crystal may be unstable against one.", "The values with spin–orbit coupling rest on a further run, with no atom moved. All the others leave it out.", "The hull is built from a list of measured and predicted phases of these elements, in the same method. Most of those were relaxed by a learned potential and then loosely by DFT, which in a few left the potential's cell as it was.", "In our tests the cohesive energies of 22 transition metals missed by 0.4 eV per atom on average, and a compound carries its elements' errors in proportion.", "The states at the Fermi level are averaged over about 0.1 eV.", "A label such as Ta1 counts that element's sites, in the structure's order.", "The formation energy is relative to bcc Ta, hcp Zn and α-Ga."], "values": {"formation_energy_eV_per_atom": -0.231, "energy_above_hull_meV_per_atom": 15, "cohesive_energy_eV_per_atom": 4.32, "band_gap_eV": 0.0, "states_at_fermi_level_per_eV_per_atom": 0.19, "unenhanced_sommerfeld_coefficient_mJ_per_K2_per_mol_of_atoms": 0.45, "density_g_per_cm3": 11.81, "volume_Å3_per_atom": 14.82, "magnetic_order": "none", "formation_energy_with_spin_orbit_eV_per_atom": -0.233, "band_gap_with_spin_orbit_eV": 0.0, "states_at_fermi_level_with_spin_orbit_per_eV_per_atom": 0.19, "dimensions_of_bonding": 3, "is_polar": true, "nearest_neighbours_Å": {"Zn–Zn": 2.38, "Zn–Ga": 2.41, "Ta–Ga": 2.88}, "neighbours": {"Ta1": "5 Ga (1 at 2.88 and 4 at 2.92 Å), 7 Zn at 2.93 to 2.96 Å and 4 Ta (1 at 3.02, 2 at 3.08 and 1 at 3.14 Å)", "Ta2": "7 Ga at 2.90 to 2.96 Å, 5 Zn (2 at 2.93, 2 at 2.96 and 1 at 2.97 Å) and 4 Ta (1 at 3.02, 1 at 3.06 and 2 at 3.08 Å)", "Zn1 and Zn3": "4 Zn at 2.38 to 2.61 Å, 2 Ga at 2.50 Å and 6 Ta at 2.93 to 2.97 Å [icosahedron]", "Zn2": "6 Ga (2 at 2.41, 2 at 2.55 and 2 at 2.56 Å) and 6 Ta (4 at 2.93 and 2 at 2.96 Å) [icosahedron]", "Ga1": "4 Zn (3 at 2.50 and 1 at 2.56 Å), 2 Ga at 2.63 Å and 6 Ta (1 at 2.88, 4 at 2.92 and 1 at 2.96 Å) [icosahedron]", "Ga2": "2 Zn at 2.41 and 2.55 Å, 4 Ga (1 at 2.43, 1 at 2.57 and 2 at 2.63 Å) and 6 Ta (2 at 2.90, 2 at 2.92 and 2 at 2.93 Å) [icosahedron]"}, "lowest_mixture_of_other_formulas": [{"formula": "TaZn2Ga", "space_group": "P4/mmm", "share_of_atoms": 0.485, "formation_energy_eV_per_atom": -0.189, "structure_is_from": "OQMD"}, {"formula": "Ta3Ga2", "space_group": "P4/mbm", "share_of_atoms": 0.303, "formation_energy_eV_per_atom": -0.364, "structure_is_from": "the Materials Project"}, {"formula": "TaZn3Ga3", "space_group": "R-3m", "share_of_atoms": 0.212, "formation_energy_eV_per_atom": -0.15, "structure_is_by_analogy": true}], "energy_above_that_mixture_meV_per_atom": 3}, "structure": {"cell": {"a": 8.299, "b": 5, "c": 8.57}, "sites": [["Ta", "4c", 0.1889, 0, 0], ["Ta", "4c", 0.3157, 0, 0.3302], ["Zn", "2a", 0, 0, 0.4933], ["Zn", "2b", 0.5, 0, 0.8316], ["Zn", "4d", 0, 0.2393, 0.2528], ["Ga", "4c", 0.2416, 0, 0.6684], ["Ga", "4e", 0.5, 0.2427, 0.0752]], "relaxed_in": "r²SCAN", "before_relaxation": {"source": "a guess, made by putting other elements into another crystal's structure, and relaxing or resizing it with learned potentials", "space_group": "Amm2", "cell": {"a": 8.256, "b": 5.025, "c": 8.577}, "sites": [["Ta", "4c", 0.1866, 0, 0], ["Ta", "4c", 0.3169, 0, 0.3298], ["Zn", "2a", 0, 0, 0.4932], ["Zn", "2b", 0.5, 0, 0.8306], ["Zn", "4d", 0, 0.2383, 0.2535], ["Ga", "4c", 0.2429, 0, 0.6685], ["Ga", "4e", 0.5, 0.2411, 0.0734]]}}, "notes_on_the_results": {"notes": ["The crystal lies 15 meV per atom above another structure of this formula, one from our own calculations in space group P4_122. That structure has a formation energy of −0.246 eV per atom and 14.8 Å³ per atom, and is listed with 12 atoms in its primitive cell. On its own mesh of k-points, that structure's gap is zero in r²SCAN.", "The relaxed crystal is itself among the listed phases, one built by analogy with a form of TaZnAl.", "No lower state came from starting with parallel spins.", "It has no gap, as the valence and conduction bands overlap, by at least 0.65 eV.", "With spin–orbit coupling it has no gap, as the valence and conduction bands overlap by at least 0.53 eV. Without it there is none, as they overlap by at least 0.65 eV. The two overlaps come from different k-points, so a change in them needn't all be the coupling's."]}, "run_times": {"relaxation_and_ground_state": ["The learned potential PET-MAD, first guess at the structure, which DFT may not use (12 atoms): 10 s on 4 vCPUs (AMD EPYC).", "r²SCAN single point, 5 runs (12 atoms): from 15 s (48 k-points, spin-polarised) to 45 s (500 k-points) on 4 vCPUs (AMD EPYC), summing to 2.3 min.", "r²SCAN relaxation (12 atoms, 256 k-points, 5 steps): 15 s on 16 vCPUs (AMD EPYC).", "r²SCAN single point with band energies, 2 runs (12 atoms, 256 k-points): 19 s (bands at 219 k-points) and 41 s (bands at 686 k-points) on 16 vCPUs (AMD EPYC).", "r²SCAN single point with band energies, 2 runs (12 atoms, 256 k-points): 31 s (bands at 14 k-points) and 40 s (bands at 46 k-points) on 4 vCPUs (AMD EPYC).", "r²SCAN single point with density of states (12 atoms, 108 k-points, 864-point k-mesh for the density of states): 13 s on 16 vCPUs (AMD EPYC).", "r²SCAN+SOC single point with density of states (12 atoms, 108 k-points, 864-point k-mesh for the density of states): 44 s on 16 vCPUs (AMD EPYC).", "r²SCAN+SOC single point with band energies (12 atoms, 108 k-points, bands at 12 k-points): 16 s on 16 vCPUs (AMD EPYC).", "Together these used 54 vCPU-minutes."]}}